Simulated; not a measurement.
{"formula": "CaPt2In", "space_group": "P6_3/mmc", "property": "plasma frequency and Fermi velocity", "method": {"name": "r²SCAN", "program": "The DFT code and BoltzTraP2 26.3.1", "known_error": "In our tests on 28 metals, its plasma frequencies missed the measured ones by 13% in the median and were mostly too high, most of all in the magnets Fe and FeSn, at 1.7 and 2.6 times the measured."}, "notes": ["BoltzTraP2 interpolated the bands from 264 irreducible k-points. The sums over the Fermi surface are at 300 K, without spin–orbit coupling. The plasma frequency is Drude's, unscreened. All electrons are taken to have one mean free path λ, which isn't calculated. Correlations that make electrons heavier are left out."], "structure": {"cell": {"a": 4.562, "c": 9.024}, "sites": [["Ca", "2c", "1/3", "2/3", 0.25], ["Pt", "4f", "1/3", "2/3", 0.5873], ["In", "2a", 0, 0, 0]], "relaxed_in": "r²SCAN", "starting_structure": "a calculated one from the Alexandria database"}, "values": {"plasma_frequency_eV": 4.98, "rms_fermi_velocity_1e5_m_per_s": 6.92, "resistivity_times_mean_free_path_1e-16_ohm_m2": 14.9, "lowest_plasma_frequency_eV": 4.17, "highest_plasma_frequency_eV": 5.34, "resistivity_times_mean_free_path_along_best_axis_1e-16_ohm_m2": 13.4, "resistivity_times_mean_free_path_along_worst_axis_1e-16_ohm_m2": 19.1}, "ground_state": {"method": "r²SCAN", "program": "dft", "energy_above_hull_meV_per_atom": 84, "magnetic_order": "none"}, "notes_on_the_results": {"notes": ["The plasma frequency is 5.34 eV in the ab plane and 4.17 along c, with a root mean square of 4.98. On their own k-mesh, these sums have 0.40 states per eV and atom at the Fermi level.", "The resistivity times λ is 13.4 × 10⁻¹⁶ Ω m² in the ab plane and 19.1 along c, with a harmonic mean of 14.9."]}, "run_times": {"this_property": ["r²SCAN single point with band energies, 2 runs (8 atoms, 405 k-points): 11 s (bands at 42 k-points) and 24 s (bands at 135 k-points) on 4 vCPUs (AMD EPYC).", "r²SCAN single point with band energies, 3 runs (8 atoms, 405 k-points): from 8 s to 10 s (both of those: bands at 320 k-points) on 16 vCPUs (AMD EPYC), summing to 26 s.", "BoltzTraP2, band interpolation and Boltzmann transport, 3 runs (8 atoms, 5 bands): from 16 s (264 irreducible k-points) to 19 s (42 irreducible k-points) on 4 vCPUs (Intel Xeon), summing to 53 s.", "Together these used 13 vCPU-minutes."]}}